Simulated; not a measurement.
{"formula": "C12H18BrN4O3Re", "space_group": "P-1", "property": "effective masses", "method": {"name": "r²SCAN+rVV10 without spin–orbit coupling or phonons, as the bare bands' conductivity masses, averaged over each edge's carriers at 300 K", "program": "The DFT code and BoltzTraP2 26.3.1"}, "notes": ["A carrier's mass is the harmonic mean over directions.", "The distance to the next band is the least at one k-point, among the states within 0.1 eV of the edge.", "A density-of-states mass gives the effective density of states at 300 K, and can lie under the conductivity mass where a band isn't parabolic.", "Spin–orbit coupling on its heavy atoms can change the masses markedly.", "Values are capped at 50 mₑ. A heavier mass is only rough, and the interpolation's noise can make it far too light.", "Coordinates of k are in the reciprocal axes of the conventional cell.", "The remaining notes are on the crystal's structure and ground state.", "In a crystal of molecules, the gap in r²SCAN+rVV10 was typically 35 to 45% narrower than by G₀W₀ in our tests."], "values": {"electron_mass_mₑ": 9.2, "electron_masses_by_direction_mₑ": {"at 13° from [111]": 6.8, "at 18° from [10−1]": 8.9, "at 22° from [1−11]": 15}, "electron_density_of_states_mass_mₑ": 8.3, "effective_density_of_conduction_states_at_300_K_per_cm3": 6e+20, "conduction_bottom_at": "near k = (0.39, 0.22, 0.16)", "distance_to_the_next_conduction_band_eV": 0.0, "hole_mass_mₑ": "over 50", "hole_masses_by_direction_mₑ": {"at 25° from [1−1−1]": "over 50", "at 10° from [01−1]": "over 50", "at 12° from a": "over 50"}, "hole_density_of_states_mass_mₑ": 18, "effective_density_of_valence_states_at_300_K_per_cm3": 1.9e+21, "valence_top_at": "near k = (−0.04, 0.3, 0.16)", "distance_to_the_next_valence_band_eV": 0.01}, "structure": {"cell": {"a": 8.543, "b": 9.008, "c": 10.378, "alpha": 90.13, "beta": 84.39, "gamma": 75.09}, "sites": [["N", "2i", 0.1101, 0.202, 0.1376], ["N", "2i", 0.3212, 0.954, 0.2942], ["N", "2i", 0.3621, 0.3463, 0.1468], ["N", "2i", 0.3626, 0.0882, 0.3166], ["H", "2i", -0.0124, 0.2528, 0.136], ["H", "2i", 0.0148, 0.014, 0.1032], ["H", "2i", 0.0691, 1.0072, 0.3383], ["H", "2i", 0.1233, 0.3711, 0.0008], ["H", "2i", 0.1572, 0.8357, 0.2487], ["H", "2i", 0.1773, 0.1828, 0.9334], ["H", "2i", 0.2254, 0.9787, 0.0589], ["H", "2i", 0.3234, 0.8073, 0.7251], ["H", "2i", 0.2979, 0.1798, 0.6648], ["H", "2i", 0.3266, 0.456, 0.1137], ["H", "2i", 0.2867, 0.8977, 0.5766], ["H", "2i", 0.3789, 0.6612, 0.1904], ["H", "2i", 0.4245, 0.2807, 0.9483], ["H", "2i", 0.4301, 0.1272, 0.0559], ["H", "2i", 0.4802, 0.3338, 0.1654], ["H", "2i", 0.4561, 0.7391, 0.5843], ["H", "2i", 0.4395, 0.4069, 0.7343], ["H", "2i", 0.3695, 0.6366, 0.3601], ["Re", "2i", 0.1849, 0.3116, 0.3083], ["C", "2i", 0.0369, 0.5049, 0.2808], ["C", "2i", 0.0272, 0.263, 0.432], ["C", "2i", 0.1274, 0.0335, 0.1328], ["C", "2i", 0.1608, 0.955, 0.2595], ["C", "2i", 0.1882, 0.2523, 0.0169], ["C", "2i", 0.2605, 0.4058, 0.4458], ["C", "2i", 0.3631, 0.2439, 0.0345], ["C", "2i", 0.3826, 0.8426, 0.6361], ["C", "2i", 0.4197, 0.1127, 0.6761], ["C", "2i", 0.4392, 0.6714, 0.2771], ["C", "2i", 0.4506, 0.8309, 0.2971], ["C", "2i", 0.4785, 0.9529, 0.6642], ["O", "2i", 0.0682, 0.7692, 0.4933], ["O", "2i", 0.0506, 0.3769, 0.736], ["O", "2i", 0.3026, 0.4649, 0.5304], ["Br", "2i", 0.2498, 0.6591, 0.9552]], "relaxed_in": "r²SCAN+rVV10", "starting_structure": "a measured one from the Crystallography Open Database"}, "ground_state": {"method": "r²SCAN+rVV10", "program": "dft", "energy_above_hull_meV_per_atom": 156, "magnetic_order": "none"}, "notes_on_the_results": {"notes": ["Holes, whose edge lies at a point near k = (−0.04, 0.3, 0.16): 60 mₑ at 25° from [1−1−1], 100 at 10° from [01−1] and 230 at 12° from a, with a harmonic mean of 97. Their density-of-states mass, with all bands and valleys, is 17.6 mₑ. At the edge's own wavevector, the next band lies 0.06 eV lower. Among the states within 0.1 eV of the edge, that vertical distance falls to about 0.01 eV.", "The remaining notes are on the crystal's structure and ground state.", "Its volume ends 5% smaller than in the measured structure from which it began. The calculation leaves out thermal and zero-point expansion."], "on_the_method": {"known_error": "We have no test on crystals of molecules or on bands as narrow as its electrons' and holes', whose masses depend strongly on the functional, and whose real carriers often hop as small polarons."}}, "run_times": {"this_property": ["r²SCAN+rVV10 single point with band energies, 6 runs (78 atoms, 18 k-points): from 7 s (bands at 2 k-points) to 2.7 min (bands at 320 k-points) on 16 vCPUs, summing to 6.8 min.", "BoltzTraP2, band interpolation and Boltzmann transport (78 atoms, 15 bands, 357 irreducible k-points): 4 s on 4 vCPUs (Intel Xeon).", "Together these used 1.8 vCPU-hours."]}}